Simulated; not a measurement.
{"formula": "La3Si5", "space_group": "P-62c", "property": "optical response and colour of a metal", "method": {"name": "r²SCAN", "program": "dft", "known_error": "In our tests on 21 metals, its reflectance near 633 nm missed the measured one by 4 percentage points in the median, but by 19 to 28 in copper, TiN and AuAl₂, and in an earlier test by 38 in VN."}, "notes": ["The spectrum is that of independent particles, without local fields or spin–orbit coupling. The free electrons' damping isn't calculated, but taken as 0.1 eV. The transitions between bands are smeared by 0.1 eV, and their lifetimes, which would smooth peaks and dips, are left out.", "A reflectance is a flat surface's at normal incidence, and the colour is that of its mirror reflection in daylight. They and ε are means over polarisations. The film is free-standing and has that mean ε, and the sunlight is AM1.5G. The sphere is far smaller than the wavelength, and a value for a range is a mean over photon energy.", "r²SCAN misplaces the f levels of La, so the transitions from or to them are unreliable.", "The lowest plasmon is taken as the first energy at which ε₁ rises through zero with an ε₂ under 2, or under 5 if that zero is sharp. The strongest peak of energy loss can lie far higher. Over 8 eV ε₁ often grazes zero, so the plasmon can be many eV wide, and another zero could have counted. Its energy hasn't been tested against measurement."], "values": {"unscreened_plasma_energy_of_free_electrons_eV": 2.3, "least_unscreened_plasma_energy_over_polarisations_eV": 1.13, "polarisation_of_plasmon_and_onset": "across c", "lowest_plasmon_eV": 13.9, "interband_onset_eV": null, "reflectance_percent": {"450 nm": 51, "550 nm": 49, "633 nm": 52, "650 nm": 52}, "permittivity_at_633_nm": {"ε1": 2.5, "ε2": 21}, "interband_ε2": {"0.5 eV": 50, "0.75 eV": 23, "1 eV": 22, "1.25 eV": 29, "1.5 eV": 25, "2 eV": 20, "3 eV": 12, "5 eV": 9.4}, "colour_CIELAB": {"L*": 76, "a*": 1, "b*": 0, "C*": 1}, "sunlight_absorbed_by_an_opaque_piece_percent": 47, "daylight_through_a_10_nm_film_percent": 23, "width_of_hyperbolic_range_eV": 0.0, "absorption_of_a_small_sphere_in_water_um2_per_um3": {"400 to 700 nm": 14, "700 to 1350 nm": 4.4}, "mean_interband_ε2_from_800_to_2500_nm": 27}, "structure": {"cell": {"a": 7.039, "c": 8.792}, "sites": [["La", "6g", 0.3337, 0, 0], ["Si", "2b", 0, 0, 0.25], ["Si", "2c", "1/3", "2/3", 0.25], ["Si", "6h", 0.3445, 0.3291, 0.25]], "relaxed_in": "r²SCAN", "starting_structure": "a calculated one, made by putting other elements into a structure from the Materials Project or the Crystallography Open Database and relaxing it with the learned potential PET-OMat"}, "ground_state": {"method": "r²SCAN", "program": "dft", "energy_above_hull_meV_per_atom": 0, "magnetic_order": "none"}, "notes_on_the_results": {"notes": ["The free electrons' plasma energy is 2.30 eV (2.7 across c and 1.1 along c). The plasmon is given for light polarised across c, where the crystal conducts best. That polarisation's ε₁ first rises through zero at 0.73 eV, but with an ε₂ of 24 that is too damped to count as a plasmon. The lowest zero that is sharp, or has little loss, is the plasmon at 13.90 eV.", "Up to 8 eV, the mean ε₂ of the transitions between bands has a local peak of 29 at 1.2 eV. For light polarised across c, the ε₂ of the transitions between bands is already over 1 at 0.3 eV, the lowest energy that is looked at, so no onset is given. A clear window, in which it stays under 1 just above the plasmon, is looked for only where the plasmon lies under 5 eV.", "At 633 nm, depending on the polarisation, it reflects 55% across c and 45% along c, a contrast of 9 points by the unrounded values.", "The absorption of a small sphere of it in water has no strong, clear peak between 0.5 and 5 eV, but rises to 57 μm² per μm³ by 5 eV. The sphere's plasmon needs ε₁ near −3.5 and a small ε₂.", "From 3.33 eV to 4.33 eV, ε₁ is negative for one polarisation and positive for another, and that is the widest of several such stretches. But to count as hyperbolic it has to be larger in size than ε₂ in both, and no such range is 0.05 eV wide. Within that stretch it comes nearest at 3.56 eV, where ε is −2.8 + 12i across c and 7.1 + 14i along c."]}, "run_times": {"this_property": ["r²SCAN single point with independent-particle optics (16 atoms, 180 k-points, 177 empty bands, k·p interpolation between the k-points): 69 min on 4 vCPUs (AMD EPYC)."]}}